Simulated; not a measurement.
{"formula": "ZnAl2Se4", "space_group": "P-42m", "property": "band gap", "method": {"name": "HSE06, without phonons or spin–orbit coupling, but for the values that name the coupling", "program": "dft", "known_error": "In our tests on 150 semiconductors to which it gave 1 to 4 eV, HSE06 missed the measured gap by 0.3 eV on average, and was up to about 1 eV too narrow in ionic ones."}, "notes": ["HSE06's band edges were sought on its k-mesh, at points where the ground state's bands lie at or near their edges, and where its own levels pointed to a narrower gap. So a place that symmetry doesn't fix is usually taken from those bands, and is only rough.", "In our tests on 16 gaps under 4 eV, HSE06 with the coupling was 0.2 eV narrower than measured on average, and it can be 1 eV narrower in an ionic crystal.", "Coordinates of k are in the reciprocal axes of the conventional cell."], "caution": "The crystal's structure or ground state is in some doubt; see the notes after the results.", "values": {"band_gap_eV": 3.07, "gap_type": "indirect, but nearly direct", "valence_top_at": "near k = (0.21, 0.21, 0)", "conduction_bottom_at": "Γ", "least_direct_gap_eV": 3.09, "least_direct_gap_at": "Γ", "band_gap_with_spin_orbit_eV": 2.99}, "measured": ["Measured on ZnAl2Se4 (I-4): band gap 3.68 eV (single crystal, 10 K, direct, from A exciton series limit, E||c, excitonic reflection spectra).", "Measured on ZnAl2Se4 (I-4): band gap 3.52 eV (13 K, optical energy gap).", "Measured on ZnAl2Se4 (I-4): band gap 3.5 eV (single crystal, 298 K)."], "structure": {"cell": {"a": 5.451, "c": 5.641}, "sites": [["Zn", "1a", 0, 0, 0], ["Al", "2f", 0.5, 0, 0.5], ["Se", "4n", 0.2644, 0.2644, 0.2441]], "relaxed_in": "r²SCAN", "starting_structure": "a calculated one from the Alexandria database"}, "ground_state": {"method": "r²SCAN", "program": "dft", "energy_above_hull_meV_per_atom": 10, "band_gap_eV": 2.65, "magnetic_order": "none"}, "notes_on_the_results": {"notes": ["The gap with spin–orbit coupling is HSE06's, less the 0.08 eV that the coupling takes from the gap in r²SCAN on this structure.", "The remaining notes are on the crystal's structure and ground state.", "The crystal lies 10 meV per atom above another structure of this formula, a measured one (COD 1537366) in space group I-4."]}, "run_times": {"this_property": ["HSE06 single point with band energies (7 atoms, 54 k-points, bands at 5 k-points): 15 s on 16 vCPUs (AMD EPYC).", "r²SCAN+SOC single point with band energies (7 atoms, 54 k-points, with a search for the band edges over many further k-points): 17 s on 16 vCPUs (AMD EPYC).", "Together these used 8.5 vCPU-minutes.", "Of these, the runs added for a study of the band edges with spin–orbit coupling (methods run: r²SCAN+SOC) used 4.5 vCPU-minutes.", "A calculation may also rest on runs that weren't added for it."]}}